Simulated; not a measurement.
{"formula": "Ba6S5Cl", "space_group": "C2/m", "property": "relaxed structure and formation energy", "method": {"name": "r²SCAN+rVV10", "program": "dft"}, "notes": ["A learned potential took the relaxation's first steps, and DFT finished it. No distortion of lower symmetry was looked for, except any that an order of spins or orbitals brings, so the crystal may be unstable against one.", "The hull is built from a list of measured and predicted phases of these elements, in the same method. Most of those were relaxed by a learned potential and then loosely by DFT, which in a few left the potential's cell as it was.", "The states at the Fermi level are averaged over about 0.1 eV.", "A label such as Ba1 counts that element's sites, in the structure's order.", "The formation energy is relative to bcc Ba, orthorhombic S₈ and Cl₂ molecules.", "Our list of phases has no other structure of this formula, so none was compared."], "values": {"formation_energy_eV_per_atom": -2.439, "energy_above_hull_meV_per_atom": 0, "cohesive_energy_eV_per_atom": 4.94, "band_gap_eV": 0.0, "states_at_fermi_level_per_eV_per_atom": 0.23, "unenhanced_sommerfeld_coefficient_mJ_per_K2_per_mol_of_atoms": 0.55, "density_g_per_cm3": 4.37, "volume_Å3_per_atom": 32.26, "magnetic_order": "none", "dimensions_of_bonding": 3, "is_polar": false, "nearest_neighbours_Å": {"Ba–S": 3.1, "Ba–Cl": 3.26}, "neighbours": {"Ba1": "5 S (1 at 3.10, 2 at 3.17 and 2 at 3.18 Å) and 1 Cl at 3.26 Å [BaS₅Cl octahedron]", "Ba2": "5 S (1 at 3.12, 2 at 3.17 and 2 at 3.19 Å) and 1 Cl at 3.27 Å [BaS₅Cl octahedron]", "S1": "6 Ba (2 at 3.10 and 4 at 3.19 Å)", "S2": "6 Ba (2 at 3.12, 2 at 3.17 and 2 at 3.19 Å)", "S3": "6 Ba (4 at 3.17 and 2 at 3.18 Å)", "Cl": "6 Ba (2 at 3.26 and 4 at 3.27 Å)"}, "lowest_mixture_of_other_formulas": [{"formula": "Ba10S9Cl", "space_group": "C2/m", "share_of_atoms": 0.556, "formation_energy_eV_per_atom": -2.441, "structure_is_from": "our own calculations"}, {"formula": "Ba4S3Cl", "space_group": "Cmmm", "share_of_atoms": 0.444, "formation_energy_eV_per_atom": -2.42, "structure_is_from": "Alexandria"}], "energy_above_that_mixture_meV_per_atom": -7}, "structure": {"cell": {"a": 7.803, "b": 13.507, "c": 7.791, "beta": 109.43}, "sites": [["Ba", "4i", 0.2425, 0, 0.7554], ["Ba", "8j", 0.2435, 0.1714, 0.245], ["S", "2a", 0, 0, 0], ["S", "4g", 0, 0.3355, 0], ["S", "4h", 0, 0.167, 0.5], ["Cl", "2d", 0, 0.5, 0.5]], "relaxed_in": "r²SCAN+rVV10", "before_relaxation": {"source": "a calculated one from the Alexandria database", "space_group": "C2/m", "cell": {"a": 7.889, "b": 13.662, "c": 7.886, "beta": 109.48}, "sites": [["Ba", "4i", 0.2413, 0, 0.7567], ["Ba", "8j", 0.2424, 0.1723, 0.2443], ["S", "2a", 0, 0, 0], ["S", "4g", 0, 0.3355, 0], ["S", "4h", 0, 0.167, 0.5], ["Cl", "2d", 0, 0.5, 0.5]]}}, "notes_on_the_results": {"notes": ["Through its 5 S and 1 Cl, each Ba shares edges with 12 Ba, and corners with 6 Ba (Ba–S/Cl–Ba 177 to 180°).", "The relaxed crystal is itself among the listed phases, one from Alexandria.", "No moments survive from a start with parallel spins.", "Its Fermi level lies about 0.6 eV above a gap of about 2.6 eV, with 1 electron between them for every 12 atoms."], "on_the_method": {"known_error": "On compounds with a large volume per atom in our tests, it missed measured formation enthalpies by 0.06 eV per atom and volumes by 1.7% on average. Its competing phases and elements may have used any of our builds. Put on one zero, their energies agreed within 0.13 meV per atom in nine of ten, but about one magnetic run in fifty ended in another state."}}, "run_times": {"relaxation_and_ground_state": ["The learned potential PET-MAD, first guess at the structure, which DFT may not use (12 atoms): 14 s on 4 vCPUs (AMD EPYC).", "r²SCAN+rVV10 single point (12 atoms, 3×3×3 k-mesh, spin-polarised): 17 s on 4 vCPUs (Intel Xeon).", "r²SCAN+rVV10 single point, 3 runs (12 atoms): from 7 s (100 k-points, light settings) to 16 s (294 k-points) on 16 vCPUs (Intel Xeon), summing to 34 s.", "r²SCAN+rVV10 relaxation (12 atoms, 108 k-points, 4 steps): 16 s on 16 vCPUs (Intel Xeon).", "r²SCAN+rVV10 single point with band energies (12 atoms, 5×5×5 k-mesh, bands at 189 k-points): 23 s on 16 vCPUs (Intel Xeon).", "Together these used 22 vCPU-minutes."]}}